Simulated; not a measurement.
{"material": "amorphous Dy₂Zn₂O₅ on GaN", "family": "amorphous insulators on GaN and silicon carbide", "design": {"channel": "GaN", "host": "Zn", "guest": "Dy", "share": 0.5, "nitrogen": 0}, "what": "one cell of amorphous Dy₂Zn₂O₅", "formula": "Dy26Zn26O65", "method": "Quenched from the melt with the learned potential PET-MAD, which also gave the vibrations, and relaxed with its cell in r²SCAN (our DFT code). The gap with vibrations is from one snapshot, so its difference from the gap at rest is noisy. A gap is at Γ. It passes over one filled level for every 20 anions, and up to as many empty ones that are spread over fewer than ten atoms. The optical permittivity is from r²SCAN in VASP.", "check_against_measurements": {"summary": "Barriers for holes were compared with 18 photoemission values from three groups, mostly of simple oxides on GaN. A change of insulator within one group's values was 0.63 eV off, against 1.03 eV for predicting no change, but among the metal oxides alone it was hardly better than predicting no change. Barriers for electrons failed the same check (1.6 eV off, no better than no change), and oxynitrides, the interface's own dipole and the other properties are unchecked.", "properties": {"barrier for holes": {"bar": "missed, with an error in a change of 0.63 eV, where 0.5 was allowed and predicting no change gives 1.03", "least_change_taken_as_resolved": "0.65 eV"}}, "failed": {"barrier for electrons": "an error in a change of 1.63 eV, against a bar of 0.50 and 1.60 for predicting no change"}}, "known_limit": "Against 12 measured cases on GaN and SiC, ten of this method's conduction edges were within about 0.8 eV, as often high as low. MgO's was about 3 eV too low, and that of an oxide of Al and Ti 1.5 eV too high. So a change in the barrier for electrons between insulators was no better than predicting none. Where our DFT code holds a lanthanide's 4f shell in the core, it uses pslibrary's PAW files with an added f projector. That projector was set by agreement with VASP, so a repeat in VASP isn't wholly independent.", "caveats": ["The learned potential treated Dy as Y. DFT has Dy with its 4f shell in the core, so the edges leave out any 4f levels.", "By our own rule, a cell is partly crystallised if its cations' strongest Bragg peak is over half a perfect crystal's. Glassy ones have 0.15 to 0.4 of it, and some lie between.", "The hybrid's gaps of these glasses can miss those of real films by about 2 eV either way. Silica's is 9.9 eV against a measured 8.9 (Afanas'ev and Stesmans, 2000), and MgO's barriers on GaN are 2.3 eV for holes and 0.1 for electrons, against a measured 1.2 and 2.8 (Supardan and colleagues, 2019)."], "quench_ps": 14.4, "partly_crystallised": false, "density_g_cm3": 7.201, "optical_permittivity_zz": 3.953, "gap_ev": {"r2scan": 2.735, "hse06": 3.861, "dielectric_dependent_pbe0": 4.622, "dielectric_dependent_pbe0_with_vibrations": 4.289}, "cations": {"Dy": {"anions_around": 6.385, "median_bond_angstrom": 2.304}, "Zn": {"anions_around": 3.885, "median_bond_angstrom": 1.968}}, "largest_force_left_ev_angstrom": 0.031, "structure_from_learned_potential": {"lattice_angstrom": [[11.719, 0.0, 0.0], [0.0, 11.719, 0.0], [0.0, 0.0, 11.719]], "sites_fractional": [["Dy", 0.5729, 0.3465, 0.4554], ["O", 0.8161, 0.423, 0.5264], ["Dy", 0.8666, 0.4246, 0.0603], ["O", 0.5097, 0.5482, 0.0519], ["O", 0.6755, 0.7506, 0.4933], ["O", 0.7701, 0.9478, 0.4003], ["O", 0.51, 0.3939, 0.8607], ["Dy", 0.0291, 0.1746, 0.1763], ["O", 0.3982, 0.2733, 0.4122], ["Dy", 0.3633, 0.0508, 0.7953], ["O", 0.1151, 0.0735, 0.6119], ["Zn", 0.5497, 0.6368, 0.3758], ["O", 0.6155, 0.6997, 0.2411], ["O", 0.8457, 0.5461, 0.2165], ["Zn", 0.6491, 0.0826, 0.7571], ["O", 0.9544, 0.0196, 0.075], ["O", 0.9082, 0.7913, 0.2559], ["O", 0.2372, 0.2021, 0.836], ["O", 0.2284, 0.8197, 0.653], ["O", 0.4393, 0.8495, 0.0924], ["O", 0.6831, 0.1249, 0.0864], ["O", 0.5984, 0.1575, 0.382], ["O", 0.151, 0.6901, 0.452], ["O", 0.9792, 0.3548, 0.1982], ["O", 0.0166, 0.3126, 0.7577], ["Dy", 0.9165, 0.6241, 0.8413], ["Zn", 0.3577, 0.8223, 0.9484], ["O", 0.0146, 0.4469, 0.4022], ["Dy", 0.5932, 0.9568, 0.0346], ["Dy", 0.0486, 0.8959, 0.9384], ["Zn", 0.5296, 0.3066, 0.7144], ["Zn", 0.1359, 0.204, 0.7033], ["Zn", 0.9616, 0.5134, 0.5354], ["O", 0.7062, 0.8917, 0.1634], ["Zn", 0.6155, 0.2016, 0.2227], ["O", 0.0242, 0.5062, 0.975], ["Dy", 0.8274, 0.311, 0.6907], ["Zn", 0.043, 0.6374, 0.0769], ["O", 0.7872, 0.4845, 0.7636], ["O", 0.9565, 0.0087, 0.8309], ["Zn", 0.4881, 0.5742, 0.622], ["Dy", 0.7227, 0.0922, 0.5046], ["Dy", 0.8494, 0.3666, 0.3409], ["O", 0.3692, 0.0576, 0.6059], ["Zn", 0.1425, 0.3459, 0.419], ["O", 0.1964, 0.1739, 0.0961], ["O", 0.5945, 0.6323, 0.7384], ["O", 0.03, 0.9968, 0.3021], ["Zn", 0.8901, 0.6458, 0.3341], ["O", 0.8757, 0.1749, 0.3289], ["Dy", 0.0954, 0.8222, 0.3077], ["O", 0.3708, 0.0709, 0.2501], ["O", 0.8161, 0.7344, 0.7253], ["Dy", 0.0202, 0.1033, 0.4481], ["Dy", 0.8535, 0.9789, 0.2367], ["Dy", 0.5815, 0.2393, 0.9621], ["Zn", 0.3696, 0.7766, 0.733], ["Dy", 0.6475, 0.5282, 0.8921], ["Dy", 0.37, 0.491, 0.9329], ["O", 0.5144, 0.9126, 0.3962], ["O", 0.6407, 0.7602, 0.9737], ["Zn", 0.8223, 0.8306, 0.5114], ["Dy", 0.1088, 0.3367, 0.9279], ["Dy", 0.7381, 0.5969, 0.6028], ["O", 0.651, 0.9657, 0.6359], ["O", 0.9501, 0.752, 0.0108], ["Zn", 0.5319, 0.7035, 0.0938], ["O", 0.4383, 0.7314, 0.5888], ["O", 0.7379, 0.2141, 0.8294], ["O", 0.0228, 0.5669, 0.6756], ["O", 0.7976, 0.5836, 0.9817], ["O", 0.1768, 0.329, 0.5811], ["O", 0.3843, 0.6748, 0.3507], ["O", 0.9662, 0.9021, 0.553], ["O", 0.3352, 0.6764, 0.876], ["O", 0.6994, 0.9807, 0.8853], ["Zn", 0.5844, 0.4304, 0.1487], ["Zn", 0.299, 0.7542, 0.5001], ["O", 0.4286, 0.0946, 0.9898], ["Zn", 0.3305, 0.3326, 0.5476], ["Zn", 0.1177, 0.4355, 0.6925], ["Zn", 0.6549, 0.846, 0.3266], ["O", 0.4638, 0.8844, 0.8208], ["O", 0.2173, 0.8591, 0.1787], ["Zn", 0.1806, 0.6372, 0.8299], ["Zn", 0.5542, 0.8516, 0.5485], ["O", 0.6901, 0.3812, 0.0223], ["O", 0.1122, 0.6337, 0.22], ["O", 0.6646, 0.3691, 0.2858], ["O", 0.5902, 0.5325, 0.4889], ["O", 0.2141, 0.4773, 0.8197], ["O", 0.8824, 0.147, 0.587], ["O", 0.2358, 0.9367, 0.9259], ["O", 0.2371, 0.4334, 0.3036], ["O", 0.2631, 0.9042, 0.4178], ["Dy", 0.8454, 0.1077, 0.945], ["Dy", 0.2848, 0.0108, 0.0966], ["O", 0.4877, 0.288, 0.1409], ["O", 0.4483, 0.4125, 0.6174], ["Zn", 0.2351, 0.9676, 0.5724], ["O", 0.6512, 0.2558, 0.6013], ["Dy", 0.4256, 0.0802, 0.4255], ["O", 0.1403, 0.2058, 0.3385], ["Dy", 0.7861, 0.7186, 0.1131], ["Dy", 0.3815, 0.8462, 0.2791], ["Zn", 0.2415, 0.5942, 0.3364], ["Dy", 0.0549, 0.748, 0.6135], ["O", 0.9538, 0.256, 0.0012], ["O", 0.2777, 0.3713, 0.0349], ["O", 0.0671, 0.7462, 0.8124], ["O", 0.8976, 0.6673, 0.4932], ["Dy", 0.3151, 0.2734, 0.2299], ["Zn", 0.0768, 0.4745, 0.2442], ["O", 0.5092, 0.1642, 0.7913], ["Zn", 0.3217, 0.2232, 0.979], ["Dy", 0.6575, 0.8174, 0.7919], ["Zn", 0.9594, 0.0184, 0.6733]]}, "structure_after_r2scan": {"lattice_angstrom": [[11.847, 0.152, 0.026], [0.152, 11.658, -0.078], [0.026, -0.078, 11.631]], "sites_fractional": [["Dy", 0.5706, 0.3481, 0.4537], ["O", 0.8216, 0.4218, 0.5291], ["Dy", 0.864, 0.4235, 0.0602], ["O", 0.5073, 0.5511, 0.0535], ["O", 0.678, 0.7537, 0.4967], ["O", 0.7711, 0.9482, 0.4027], ["O", 0.5111, 0.3984, 0.8608], ["Dy", 0.0295, 0.171, 0.1767], ["O", 0.3993, 0.2774, 0.4105], ["Dy", 0.3666, 0.0518, 0.7923], ["O", 0.1139, 0.0725, 0.6111], ["Zn", 0.5502, 0.6349, 0.3725], ["O", 0.6131, 0.7033, 0.241], ["O", 0.8446, 0.5472, 0.2177], ["Zn", 0.6481, 0.0847, 0.7601], ["O", 0.9537, 0.0187, 0.0754], ["O", 0.9117, 0.7895, 0.2556], ["O", 0.2372, 0.2, 0.8343], ["O", 0.2267, 0.8167, 0.6517], ["O", 0.4391, 0.854, 0.0919], ["O", 0.6843, 0.1262, 0.0856], ["O", 0.5997, 0.158, 0.3833], ["O", 0.1519, 0.6848, 0.4518], ["O", 0.978, 0.3527, 0.198], ["O", 0.0174, 0.313, 0.7594], ["Dy", 0.9153, 0.6262, 0.8428], ["Zn", 0.3599, 0.8226, 0.9462], ["O", 0.0131, 0.4484, 0.3997], ["Dy", 0.5934, 0.9585, 0.0378], ["Dy", 0.0501, 0.8958, 0.9403], ["Zn", 0.5314, 0.3114, 0.7142], ["Zn", 0.1377, 0.2047, 0.7008], ["Zn", 0.9635, 0.5108, 0.5383], ["O", 0.7074, 0.8934, 0.1658], ["Zn", 0.6211, 0.2057, 0.2238], ["O", 0.0186, 0.5021, 0.9764], ["Dy", 0.8287, 0.3118, 0.693], ["Zn", 0.0397, 0.6369, 0.0758], ["O", 0.7875, 0.4866, 0.7656], ["O", 0.9549, 0.0067, 0.8322], ["Zn", 0.4922, 0.5767, 0.6205], ["Dy", 0.7223, 0.0931, 0.5095], ["Dy", 0.8497, 0.3668, 0.3417], ["O", 0.3674, 0.0537, 0.6026], ["Zn", 0.1394, 0.3434, 0.4198], ["O", 0.1957, 0.1744, 0.094], ["O", 0.5963, 0.6352, 0.7364], ["O", 0.0311, 0.9933, 0.2991], ["Zn", 0.897, 0.6449, 0.3356], ["O", 0.8764, 0.1738, 0.3277], ["Dy", 0.0997, 0.8189, 0.306], ["O", 0.3666, 0.0732, 0.2526], ["O", 0.8135, 0.735, 0.727], ["Dy", 0.0189, 0.1007, 0.4471], ["Dy", 0.8555, 0.9777, 0.2379], ["Dy", 0.58, 0.242, 0.9634], ["Zn", 0.3674, 0.7756, 0.7307], ["Dy", 0.6469, 0.533, 0.8926], ["Dy", 0.3692, 0.4912, 0.9368], ["O", 0.5122, 0.9124, 0.3943], ["O", 0.6405, 0.7616, 0.973], ["Zn", 0.8237, 0.83, 0.5135], ["Dy", 0.1076, 0.3334, 0.9319], ["Dy", 0.7402, 0.5974, 0.6023], ["O", 0.6471, 0.9689, 0.6355], ["O", 0.9467, 0.7526, 0.0096], ["Zn", 0.5333, 0.7068, 0.0918], ["O", 0.4389, 0.7329, 0.5849], ["O", 0.7359, 0.2149, 0.8289], ["O", 0.0214, 0.5678, 0.6782], ["O", 0.796, 0.5841, 0.9831], ["O", 0.1789, 0.332, 0.5824], ["O", 0.3833, 0.6686, 0.3478], ["O", 0.9667, 0.9013, 0.5513], ["O", 0.3353, 0.6753, 0.8737], ["O", 0.6957, 0.9818, 0.8867], ["Zn", 0.5846, 0.4329, 0.1494], ["Zn", 0.2982, 0.7484, 0.499], ["O", 0.4297, 0.0933, 0.9909], ["Zn", 0.33, 0.3389, 0.5477], ["Zn", 0.1171, 0.4361, 0.699], ["Zn", 0.6566, 0.8482, 0.3291], ["O", 0.4624, 0.8821, 0.8173], ["O", 0.2196, 0.8561, 0.1758], ["Zn", 0.182, 0.6391, 0.8309], ["Zn", 0.5519, 0.8532, 0.5477], ["O", 0.6889, 0.3825, 0.0208], ["O", 0.1137, 0.6296, 0.2166], ["O", 0.6674, 0.3692, 0.2852], ["O", 0.5958, 0.5336, 0.4867], ["O", 0.2122, 0.477, 0.8267], ["O", 0.8815, 0.1464, 0.5878], ["O", 0.2361, 0.9371, 0.9238], ["O", 0.2325, 0.4279, 0.3034], ["O", 0.258, 0.8967, 0.4143], ["Dy", 0.8428, 0.1074, 0.9474], ["Dy", 0.2869, 0.0087, 0.0958], ["O", 0.49, 0.2907, 0.143], ["O", 0.4491, 0.4169, 0.6132], ["Zn", 0.2352, 0.9653, 0.5697], ["O", 0.6526, 0.2626, 0.6004], ["Dy", 0.4295, 0.0844, 0.4244], ["O", 0.1354, 0.2013, 0.341], ["Dy", 0.786, 0.718, 0.1167], ["Dy", 0.3811, 0.842, 0.2793], ["Zn", 0.2422, 0.5882, 0.335], ["Dy", 0.0558, 0.7465, 0.6128], ["O", 0.9518, 0.2533, 0.9998], ["O", 0.2791, 0.3699, 0.0372], ["O", 0.066, 0.7466, 0.8127], ["O", 0.8987, 0.6664, 0.4963], ["Dy", 0.3175, 0.2725, 0.2258], ["Zn", 0.076, 0.4712, 0.2414], ["O", 0.5067, 0.1682, 0.7904], ["Zn", 0.321, 0.2209, 0.9769], ["Dy", 0.6549, 0.8195, 0.7903], ["Zn", 0.962, 0.0191, 0.6739]]}, "run_times": ["r²SCAN and HSE06 on the channel's crystal in our DFT code (4 atoms): 11 s on 16 vCPUs (Intel Xeon).", "melt, quench and vibrations of the glass with PET-MAD, 6 runs (117 atoms): 1,708 to 1,811 s each on 4 vCPUs (AMD EPYC).", "r²SCAN relaxation of the glass in our DFT code, 6 runs (117 atoms): 115 to 1,409 s each on 16 vCPUs (AMD EPYC).", "levels of the glass in our DFT code, once with HSE06 and twice with dielectric-dependent PBE0, 6 runs (117 atoms): 348 to 911 s each on 16 vCPUs (AMD EPYC, Intel Xeon).", "melt and quench of the insulator on the channel with PET-MAD, 10 runs (294 atoms): 773 to 1,813 s each on 16 vCPUs (AMD EPYC, Intel Xeon).", "r²SCAN relaxation of the stack in our DFT code, 10 runs (384 atoms): 349 to 918 s each on 16 vCPUs (AMD EPYC)."]}